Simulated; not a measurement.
{"formula": "CaAl2O(BO3)2", "space_group": "R-3c", "property": "point defect", "of": {"defect": "N on O's site", "site": ["O", "36f", 0.0316, 0.4032, 0.0314]}, "method": {"name": "r²SCAN supercell at one k-point, searched from several starting structures in PBEsol, corrected for its size, and set against HSE06's band edges", "program": "VASP 6.6.1, with our DFT code for the band edges and the permittivity, and pydefect 0.10.1 for the correction", "known_error": "Twenty-four acceptors' levels were 0.26 eV from measured ones on average, and mostly too deep; formation energies were 0.5 eV off for Schottky and Frenkel pairs, nearly all in halides, and a like calculation of neutral oxygen vacancies was 0.8 eV off."}, "notes": ["Charges from +1 to −1 were calculated, in a supercell of 96 atoms whose images lie 9.6 Å apart. There, at one mean-value k-point, away from Γ, VASP relaxed eleven defect structures with PBEsol, and then, with r²SCAN, the best at each charge that the defect held. A relaxation stops, often at its first step in the second functional, once it is predicted to gain under 4 meV more in the first or 8 meV in the second, and that gain is counted. One that runs out of steps may have up to 50 meV left. The size correction (after Kumagai and Oba) uses a static permittivity of 4.1 to 6.3 by axis. Of two sites it is on the one that is lowest at a charge of −1, by 1.30 eV in PBEsol. Its other charges were started only there, and on another site its levels may differ.", "Only the nearest neighbours are listed, so longer bonds may be left out.", "The remaining notes are on the crystal's structure and ground state.", "The gap in r²SCAN is typically 20 to 30% too narrow, by our tests."], "caution": "Some of these results are doubtful; see the notes after them.", "values": {"stable_charges": null, "transition_levels": null, "formation_energy_with_fermi_level_at_valence_band_top_eV": null, "formation_energy_with_fermi_level_in_mid_gap_eV": null}, "structure": {"cell": {"a": 4.821, "c": 46.675}, "sites": [["Ca", "6b", 0, 0, 0], ["Al", "12c", 0, 0, 0.2141], ["B", "12c", 0, 0, 0.1343], ["O", "6a", 0, 0, 0.25], ["O", "36f", 0.0316, 0.4032, 0.0314]], "relaxed_in": "r²SCAN", "starting_structure": "a calculated one from the Materials Project"}, "ground_state": {"method": "r²SCAN", "program": "our DFT code", "energy_above_hull_meV_per_atom": 20, "magnetic_order": "none"}, "notes_on_the_results": {"notes": ["The band edges are HSE06's, by our DFT code, 6.6 eV apart. Aligned by the mean electrostatic potential, HSE06's valence-band top lies 0.81 eV below r²SCAN's, and its conduction-band bottom 0.31 eV above r²SCAN's, whose gap is 5.47 eV with the supercell's settings. Unless it is said below, a deep level stays put while those edges move, so its depth changes by that edge's shift.", "The defect's levels aren't settled, since at a charge of +1 a run didn't finish or didn't settle.", "The study goes on without counting those runs of the defect, so none of the numbers below is settled. As the Fermi level rises through the gap, the defect's charge goes from +1 to 0, then −1. (+1/0) lies 0.09 eV above the valence-band top and 6.49 eV below the conduction-band bottom. (0/−1) lies 3.22 eV above the valence-band top and 3.36 eV below the conduction-band bottom. A missing state could only deepen the acceptor level.", "At a charge of −1, it has 1 B at 1.38 Å and 1 Al at 1.78 Å, where O had 1 B at 1.37 Å and 1 Al at 1.78 Å, and lies 0.4 Å off the site. At a charge of 0, with one unpaired electron and 80% of the atoms' spin on one N, it has 1 B at 1.43 Å and 1 Al at 1.87 Å, where O had 1 B at 1.37 Å and 1 Al at 1.78 Å. At a charge of +1, it has 1 B at 1.44 Å and 1 Al at 1.88 Å, where O had 1 B at 1.37 Å and 1 Al at 1.78 Å.", "Formation energy, not settled: 2.67 eV with the Fermi level in mid-gap (2.65 eV at the valence-band top and −0.62 eV at the conduction-band bottom), under the conditions of growth that favour the defect most, with chemical potentials, counted from the elements at 0 K, of −1.03 eV for N and −3.34 eV for O, in equilibrium with N₂ gas at 1000 K and 1 bar, solid CaB₂O₄ from the Materials Project, solid BN from the Materials Project and solid Ca₂B₂O₅ from the Materials Project. Where the energy is below zero, the defect would form until it had moved the Fermi level. These energies put the crystal 20 meV per atom above its competing phases of other formulas, which is within the functional's error, so it is taken as level with them, which narrows the chemical potentials' range or fixes them.", "At a charge of 0 the defect can capture an electron from the conduction-band bottom, which frees 3.36 eV. Its luminescence isn't settled, since its levels aren't, so these numbers are only for information. The atoms then move, by 4.0 amu^½ Å in mass-weighted distance, and give 1.47 eV to phonons, so the emission peaks at 1.89 eV. Of that relaxation, 0.40 eV is the correction for the cell's size, mostly for the ions' polarisation beyond it. The motion and its forces are only those within the cell. By the forces that set off that motion, the phonons' mean energy is 92 meV, and so the Huang–Rhys factor is 16. That makes the band 0.86 eV wide at half its height in the cold, and 0.89 eV at 300 K. The two states' parabolas cross 0.61 eV up, which is the classical barrier to capture without light. Any error in HSE06's gap passes into these energies.", "At a charge of +1 at least one starting structure didn't settle, or rearranged the whole cell, and is left out. (+1/0) lies inside r²SCAN's own valence band, and is in the gap only if it really stays put while that edge moves to HSE06's."]}, "run_times": {"this_property": ["Our DFT code, r²SCAN single point (24 atoms, 49 k-points): 8 s on 4 vCPUs (Intel Xeon 6975P-C).", "Our DFT code, HSE06 single point (24 atoms, 16 k-points): 17 s on 16 vCPUs (AMD EPYC).", "Our DFT code, r²SCAN single point with band energies (24 atoms, 100 k-points, bands at 4 k-points): 10 s on 4 vCPUs (AMD EPYC).", "Our DFT code, r²SCAN DFPT Γ-point phonons, permittivity and Born charges with their ground state (24 atoms, 49 k-points, further k-points of its own for the field's response): 34 s on 16 vCPUs (AMD EPYC).", "pydefect, finite-size charge corrections, 10 runs: 2 to 3 s each on 4 vCPUs, summing to 23 s.", "Its runs, timed or not, include those on the perfect crystal, and any on an element, but not those behind its hull of competing phases."]}}